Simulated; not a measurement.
{"formula": "Ba6SbB3S12", "space_group": "P2_1/c", "property": "the gap and the moments in a hybrid functional", "method": {"name": "a hybrid functional, starting from the crystal as relaxed in r²SCAN+rVV10", "program": "dft", "settings": {"hybrid": "B3LYP"}, "run_in": "B3LYP", "as_run": ["The DFT code calculated the crystal as relaxed in r²SCAN+rVV10, with no atom moved, in B3LYP, which has 20% exact exchange at every range, with parameters fitted to molecules."], "in_general": "Bands and any moments are made self-consistent in the hybrid from the ground state's magnetic order, with atoms held and without spin–orbit coupling. The less a crystal screens, the more exact exchange it needs. In our tests against 125 nonmagnetic solids' measured gaps, HSE06 was mostly nearer where PBE0 gave under 5 eV, which averaged 0.5 too wide. PBE0 was nearer above. Beyond 6.5 eV both fell short. The DFT code gives the levels and the moments, and our own scripts find the band edges among them."}, "notes": ["The DFT code calculated the crystal as relaxed in r²SCAN+rVV10, with no atom moved, in B3LYP, which has 20% exact exchange at every range, with parameters fitted to molecules."], "structure": {"cell": {"a": 12.895, "b": 21.103, "c": 8.396, "beta": 101.65}, "sites": [["Ba", "4e", 0.0121, 0.1588, 0.3728], ["Ba", "4e", 0.1091, 0.6316, 0.658], ["Ba", "4e", 0.2642, 0.0825, 0.0585], ["Ba", "4e", 0.2694, 0.0129, 0.5495], ["Ba", "4e", 0.3678, 0.6376, 0.4047], ["Ba", "4e", 0.485, 0.6669, 0.9702], ["Sb", "4e", 0.2607, 0.248, 0.2368], ["B", "4e", 0.0568, 0.0056, 0.7688], ["B", "4e", 0.2357, 0.7201, 0.0274], ["B", "4e", 0.471, 0.5315, 0.7335], ["S", "4e", 0.0784, 0.0194, 0.2382], ["S", "4e", 0.0922, 0.0849, 0.71], ["S", "4e", 0.1119, 0.2046, 0.0369], ["S", "4e", 0.1317, 0.7384, 0.3929], ["S", "4e", 0.1654, 0.5483, 0.3458], ["S", "4e", 0.2301, 0.6343, 0.0315], ["S", "4e", 0.2636, 0.1536, 0.4172], ["S", "4e", 0.3359, 0.5566, 0.7295], ["S", "4e", 0.3447, 0.7397, 0.6598], ["S", "4e", 0.4096, 0.2062, 0.1272], ["S", "4e", 0.4344, 0.4113, 0.315], ["S", "4e", 0.4939, 0.5493, 0.2042]], "relaxed_in": "r²SCAN+rVV10", "starting_structure": "a measured one from the Crystallography Open Database"}, "values": {"band_gap_by_B3LYP_in_eV": 3.84}, "notes_on_the_results": {"notes": ["Band gap (B3LYP): 3.84 eV, indirect, from a point near k = (0.23, 0, −0.39) to a point near k = (0.15, 0, −0.16). At their nearest, the two edges' k-points lie 0.18 Å⁻¹ apart. The least direct gap is 3.86 eV, at a point near k = (0.15, 0, −0.16). r²SCAN+rVV10's own gap is 2.81 eV, and direct. Here k is in the reciprocal axes of the conventional cell."]}, "run_times": {"this_calculation": ["B3LYP single point with band energies (88 atoms, 3 k-points, bands at 3 k-points): 3.3 min on 32 vCPUs (AMD EPYC)."]}}